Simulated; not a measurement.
{"formula": "LaAgSnSe3", "space_group": "P2_1/m", "property": "lattice thermal conductivity", "of": {"temperature_K": 300}, "method": {"name": "the phonons' Boltzmann equation with three-phonon, four-phonon and isotope scattering, and wave-like tunnelling between branches, on forces from r²SCAN+rVV10", "program": "The DFT code, phono3py 4.13 and FourPhonon 1.3, with our own scripts for the force constants", "known_error": "In our test of r²SCAN near 300 K on 7 crystals with such strongly damped phonons, it was typically a factor of 1.4 from the measured value, and mostly too low."}, "notes": ["The crystal is taken as perfectly ordered, and any mixing of its elements on one kind of site, as in a solid solution, would usually lower the conductivity, and greatly if their masses differ widely.", "The conductivity is a mean over directions, for the perfect lattice as it is at 0 K, whether or not that survives to this temperature.", "The force constants were fitted to the forces in 118 randomly displaced supercells, with Born charges found by perturbation theory with r²SCAN.", "The strongest bonds set the cubic forces' share, which says little of a loosely held atom.", "The carriers' medians are weighted by the heat that each mode carries, and that of the free path needn't be the product of the other two. These medians follow whichever modes still carry the heat, so more scattering can raise them.", "Branches are counted from the lowest at each wavevector.", "The phonons' mesh has 735 wavevectors, and a listed mode's share of the heat is that of all its equivalent wavevectors together. The modes nearest Γ also stand for the longer waves that the mesh misses, so their shares, and those of the lowest frequencies, depend on the mesh.", "Tunnelling between branches is in the conductivity, and is left out of the shares of the heat and of the medians.", "An element's sites are numbered in the order in which the structure lists them.", "Wavevectors q are in the reciprocal axes of the conventional cell.", "The values leave out spin–orbit coupling.", "The remaining notes are on the crystal's structure and ground state.", "r²SCAN+rVV10 puts Cu's and Ag's filled d levels too high, so such a compound's gap is typically 0.6 to 1.1 eV too narrow, and can close."], "caution": "Some of these results are doubtful; see the notes after them.", "structure": {"cell": {"a": 8.651, "b": 4.12, "c": 9.221, "beta": 102.32}, "sites": [["Ag", "2e", 0.0921, 0.25, 0.0822], ["La", "2e", 0.1768, 0.25, 0.7271], ["Sn", "2e", 0.663, 0.25, 0.6589], ["Se", "2e", 0.0909, 0.25, 0.3749], ["Se", "2e", 0.5882, 0.25, 0.3481], ["Se", "2e", 0.7578, 0.25, 0.0211]], "relaxed_in": "r²SCAN+rVV10", "starting_structure": "a calculated one from the Alexandria database"}, "values": {"conductivity_W_per_m_K": 0.81, "conductivity_by_axis_W_per_m_K": {"a": 0.67, "b": 1.0, "c": 0.78}, "principal_conductivities_W_per_m_K": [0.57, 0.82, 1.0], "isotopically_pure_conductivity_W_per_m_K": 0.81, "conductivity_in_100_nm_grains_W_per_m_K": 0.69, "conductivity_by_axis_within_one_100_nm_grain_W_per_m_K": {"a": 0.56, "b": 0.91, "c": 0.63}, "frequency_below_which_heat_is_carried_in_100_nm_grains_cm-1": {"50%": 34, "90%": 117}, "percent_of_heat_by_the_lowest_three_branches_in_100_nm_grains": 57, "lattice_thermal_diffusivity_mm2_per_s": 0.54, "isochoric_heat_capacity_MJ_per_m3_K": 1.51, "heat_carriers": {"median_free_path_nm": 15, "median_speed_km_per_s": 1.5, "median_lifetime_ps": 7.2, "percent_of_heat_capacity_that_carries_half_the_heat": 0.6}, "frequency_below_which_heat_is_carried_cm-1": {"50%": 26, "90%": 111}, "percent_of_heat_by_frequency_cm-1": {"0 to 20": 32, "20 to 40": 33, "40 to 60": 12, "60 to 80": 6, "80 to 100": 4, "100 to 120": 6, "120 to 140": 4, "over 140": 3}, "percent_of_heat_by_branch": {"1": 21, "2": 24, "3": 21, "4": 3, "5": 4, "6": 2, "7 to 36": 25}, "modes_that_carry_the_most_heat": [{"branch": 3, "at": "q = (1/7, 0, −1/7)", "equivalent_wavevectors": 2, "frequency_cm-1": 25, "speed_km_per_s": 3.6, "lifetime_ps": 22, "percent_of_heat": 3.2}, {"branch": 3, "at": "q = (0, 0, 1/7)", "equivalent_wavevectors": 2, "frequency_cm-1": 20, "speed_km_per_s": 3.8, "lifetime_ps": 20, "percent_of_heat": 3.1}, {"branch": 3, "at": "q = (0, 1/15, 0)", "equivalent_wavevectors": 2, "frequency_cm-1": 21, "speed_km_per_s": 3.8, "lifetime_ps": 18, "percent_of_heat": 3.0}, {"branch": 2, "at": "q = (1/7, 1/15, 0)", "equivalent_wavevectors": 4, "frequency_cm-1": 14, "speed_km_per_s": 1.8, "lifetime_ps": 43, "percent_of_heat": 2.6}, {"branch": 3, "at": "q = (0, 1/15, 1/7)", "equivalent_wavevectors": 4, "frequency_cm-1": 26, "speed_km_per_s": 3.5, "lifetime_ps": 11, "percent_of_heat": 2.5}, {"branch": 1, "at": "q = (1/7, 0, 0)", "equivalent_wavevectors": 2, "frequency_cm-1": 7, "speed_km_per_s": 1.4, "lifetime_ps": 94, "percent_of_heat": 2.0}, {"branch": 2, "at": "q = (0, 1/15, 1/7)", "equivalent_wavevectors": 4, "frequency_cm-1": 18, "speed_km_per_s": 2.4, "lifetime_ps": 19, "percent_of_heat": 2.0}, {"branch": 1, "at": "q = (0, 0, 1/7)", "equivalent_wavevectors": 2, "frequency_cm-1": 7, "speed_km_per_s": 1.4, "lifetime_ps": 100, "percent_of_heat": 1.9}], "heat_capacity_weighted_anharmonic_linewidth_percent_of_frequency": 6.7, "cubic_forces_at_classical_thermal_displacements_percent_of_harmonic": 23, "four_phonon_percent_of_heat_carrying_phonons_scattering": 12, "tunnelling_percent_of_conductivity": 29}, "ground_state": {"method": "r²SCAN+rVV10", "program": "dft", "energy_above_hull_meV_per_atom": 82, "magnetic_order": "none"}, "notes_on_the_results": {"notes": ["The direction of the lowest principal value lies 25° from the normal to b and c.", "The conductivity would be 11% higher without four-phonon scattering, and unchanged in the relaxation-time approximation.", "Our own correction for the longest sound waves, which phono3py's mesh samples poorly, gives 10% of the conductivity.", "The grains' walls are taken to scatter every phonon. The conductivity in grains includes 0.23 W/(m K) of tunnelling, which was calculated again with the walls' scattering added to the modes' widths. The values by axis within one grain include tunnelling.", "Tunnelling isn't calculated again for the mean values without four-phonon scattering and with one isotope of each element, but is held at 0.23 W/(m K).", "By the fitted force constants, the lowest optical mode at Γ is 35 cm⁻¹, with 59% of its kinetic energy on Ag, 26% on Se (12% on Se3) and 11% on La; and the lowest mode of the waves that double the cell, at q = (1/2, 0, 1/2), is 19 cm⁻¹, with 56% of its kinetic energy on Ag, 27% on Se (19% on Se3) and 15% on Sn. Under 40 cm⁻¹ the fit can be off by tens of cm⁻¹, and can hide a weak instability. A mode can be low because its atoms are heavy, so these shares needn't show which atom is held most loosely.", "At 300 K its phonons are strongly damped. Heat then also shifts their frequencies, which is left out, and can change the value by a third or more.", "A separate calculation of its harmonic spectrum, by frozen waves, found no imaginary mode at its own wavevectors."]}, "run_times": {"this_property": ["Drawing of randomly displaced supercells: 1 s on 4 vCPUs (AMD EPYC).", "r²SCAN+rVV10 single point, 122 runs: from 7 s (36 atoms, 2×2×2 k-mesh) to 73 s (60 atoms, 18 k-points) on 16 vCPUs, summing to 42 min.", "r²SCAN DFPT permittivity and Born charges with their ground state (12 atoms, 48 k-points, further k-points of its own for the field's response): 1.8 min on 16 vCPUs (Intel Xeon).", "phono3py and FourPhonon, phonon Boltzmann transport with three-phonon scattering and randomly sampled four-phonon processes, after a fit of force constants to given forces (12 atoms, 735 three-phonon q-points): 5.2 min on 16 vCPUs (AMD EPYC).", "Together these used 13 vCPU-hours."]}}